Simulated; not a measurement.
{"formula": "K6CdTe4", "space_group": "P6_3mc", "property": "large polarons", "method": {"name": "r²SCAN+rVV10, by Fröhlich's model and Feynman's solution of it, from the band masses, the Born charges and the vibrations at Γ, with the response to a field in r²SCAN", "program": "dft", "known_error": "In our tests on six simple semiconductors and halides, the electrons' coupling lay within 20% of the value that follows from measurements in five (listed by Devreese, arXiv:cond-mat/0004497) and was half of it in CuCl (whose measured phonon we took from memory), and holes, edges of d or f bands and compounds of Pb, Bi or Po weren't tested."}, "notes": ["Spin–orbit coupling is left out. Where an edge is made of the levels of Te, other than s levels, it can change that carrier's mass severalfold, and the other values change with the mass.", "Masses are in electron masses, at the polar phonons' energy from each band edge, and α is the Fröhlich coupling. The model leaves out short-range forces, which can trap a carrier whatever its α.", "The remaining notes are on the crystal's structure and ground state.", "The gap in r²SCAN+rVV10 is typically 20 to 30% too narrow, by our tests.", "With spin–orbit coupling a gap in r²SCAN+rVV10 is usually too narrow, so it needn't be nearer the real one than the gap without."], "caution": "The crystal's structure or ground state is in some doubt; see the notes after the results.", "structure": {"cell": {"a": 11.068, "c": 8.156}, "sites": [["K", "6c", 0.1499, 0.8501, 0], ["K", "6c", 0.4788, 0.5212, 0.3098], ["Cd", "2b", "1/3", "2/3", 0.6856], ["Te", "2b", "1/3", "2/3", 0.0381], ["Te", "6c", 0.1906, 0.8094, 0.5815]], "relaxed_in": "r²SCAN+rVV10", "starting_structure": "a calculated one from the Materials Project"}, "values": {"electron_frohlich_coupling": 1.72, "electron_polaron_binding_meV": 31, "electron_polaron_mass_m_e": 0.42, "hole_frohlich_coupling": 3.22, "hole_polaron_binding_meV": 60, "hole_polaron_mass_m_e": 2.2, "mean_longitudinal_polar_phonon_meV": 18}, "ground_state": {"method": "r²SCAN+rVV10", "program": "dft", "energy_above_hull_meV_per_atom": 0, "magnetic_order": "none"}, "notes_on_the_results": {"notes": ["ε∞ is 3.95 and ε₀ is 7.08, and 1/ε∞ − 1/ε₀, as a mean over directions, is 0.112. The longitudinal polar modes that screen most lie between 16 and 21 meV.", "Electrons, at Γ: the conductivity mass is 0.31, and α uses ⟨√m⟩² = 0.30. Summed over the polar modes, α is 1.72, and with a mean phonon of 18 meV the length √(ħ/2mω) is 26.7 Å. The polaron is bound by 31.1 meV, and its mass is 0.42.", "Holes, at Γ: the conductivity mass is 0.84, and α uses ⟨√m⟩² = 1.1. Summed over the polar modes, α is 3.22, and with a mean phonon of 18 meV the length √(ħ/2mω) is 14.0 Å. The polaron is bound by 59.9 meV, and its mass is 2.2. With the band's anisotropy, the coupling adds to the polaron's mass, to first order, as α = 4.57 would in a round band. By direction and band, the masses run from about 0.31 to 2.6 or more, so one mass stands for them only roughly. The band is no ellipsoid, and by a rough estimate its warping could change the polaron's mass by a tenth to a fifth.", "Each band within 0.12 eV of an edge is calculated out to 0.4 Å⁻¹ from it, and interpolated smoothly between the calculated directions. The conductivity mass is from the carriers' mean squared speed in those bands, by Boltzmann's weights. Their kT is set to two fifths of the phonons' energy, so that a parabolic band's current would be carried at that energy.", "For the coupling and the range of masses, a band is taken as a parabola in each direction, which understates α and the polaron's mass where it flattens further out. Where it doesn't reach the phonons' energy, the parabola is fitted where it comes nearest to that, and is rough. In the coupling, a split-off band counts by its Boltzmann factor at 300 K, or is left out if it's over 0.04 eV away and flat in some direction. A polaron's mass is the conductivity mass times the factor that Feynman's whole solution gives for the ellipsoid that best fits its band.", "The remaining notes are on the crystal's structure and ground state.", "The ground state's band edges weren't searched for again with spin–orbit coupling, so its gap with that may be too wide."]}, "run_times": {"this_property": ["r²SCAN+rVV10 finite-difference Γ-point phonons with their ground state (22 atoms, 36 k-points): 4.4 min on 16 vCPUs (AMD EPYC).", "r²SCAN DFPT permittivity and Born charges with their ground state (22 atoms, 36 k-points, further k-points of its own for the field's response): 6 s on one H100 GPU.", "r²SCAN+rVV10 single point with band energies (22 atoms, 12 k-points, bands at 42 k-points): 62 s on 16 vCPUs (Intel Xeon).", "Together these used 87 vCPU-minutes and 6 s of an H100."]}}